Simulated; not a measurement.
{"material": "amorphous Ti₀.₈Si₀.₂O₂ on monolayer MoS₂", "family": "amorphous insulators on monolayer channels", "design": {"channel": "MoS2", "host": "Ti", "guest": "Si", "share": 0.2, "nitrogen": 0}, "what": "one cell of amorphous Ti₀.₈Si₀.₂O₂", "formula": "Ti28O70Si7", "method": "Quenched from the melt with the learned potential PET-MAD, which also gave the vibrations, and relaxed with its cell in r²SCAN (our DFT code). The gap with vibrations is from one snapshot, so its difference from the gap at rest is noisy. A gap is at Γ. It passes over one filled level for every 20 anions, and up to as many empty ones that are spread over fewer than ten atoms. The number of empty levels that are passed over is 0 in r²SCAN, 0 in HSE06, and in dielectric-dependent PBE0 0 at rest and 2 in the snapshot. So those four gaps may not all end on the same level. With no empty level passed over in each, and the same filled ones, the gaps would be 3.66, 4.88, 6.08 and 5.66 eV. Our DFT code is version 0.2.0, and VASP is version 6.6.1, in our patched build r10. PET-MAD gives forces in two ways, as the gradient of its energy and by a quicker direct prediction, which needn't agree with it. This cell was quenched with the gradient, and the glasses in the method's own check against measurements with the direct forces. The optical permittivity is from r²SCAN in VASP.", "check_against_measurements": {"summary": "This method failed its check, against 20 barriers for holes by photoemission on MoS₂ and WS₂ of one or more layers. A change of insulator was 1.31 eV off (root mean square), where 0.5 was allowed and predicting no change gives 1.28. The values were 1.0 eV off, and the worst, one each of TiO₂ and ZnO, 2.5 eV. Three changes of channel on silica were 0.95 eV off, against 0.57. Six conduction edges by internal photoemission were from 0.4 eV too low to 1.4 eV too high. These figures are from before hydrogen was tethered to the anions in the melt. The channel's gap, which the barrier for electrons subtracts, is unchecked, as are the density, the permittivity and the bonds.", "properties": {}}, "caveats": ["By our own rule, a cell is partly crystallised if its cations' strongest Bragg peak is over half a perfect crystal's. Glassy ones have 0.15 to 0.4 of it, and some lie between.", "The hybrid's gaps of these glasses can miss those of real films by about 2 eV either way. Silica's is 9.9 eV against a measured 8.9 (Afanas'ev and Stesmans, 2000)."], "quench_ps": 13.8, "partly_crystallised": false, "density_g_cm3": 2.663, "optical_permittivity_zz": 3.403, "gap_ev": {"r2scan": 3.658, "hse06": 4.876, "dielectric_dependent_pbe0": 6.085, "dielectric_dependent_pbe0_with_vibrations": 5.89}, "cations": {"Si": {"anions_around": 4.0, "median_bond_angstrom": 1.625}, "Ti": {"anions_around": 4.571, "median_bond_angstrom": 1.838}}, "largest_force_left_ev_angstrom": 0.037, "structure_from_learned_potential": {"lattice_angstrom": [[11.885, 0.0, 0.0], [0.0, 11.885, 0.0], [0.0, 0.0, 11.885]], "sites_fractional": [["Si", 0.9639, 0.8103, 0.934], ["O", 0.1189, 0.9153, 0.3606], ["O", 0.5834, 0.1819, 0.9788], ["Ti", 0.3816, 0.4282, 0.3004], ["O", 0.5884, 0.1781, 0.7062], ["O", 0.118, 0.2628, 0.1565], ["O", 0.5401, 0.1898, 0.183], ["O", 0.9566, 0.323, 0.889], ["O", 0.1724, 0.0627, 0.9619], ["O", 0.482, 0.8104, 0.8462], ["O", 0.1197, 0.5106, 0.8194], ["O", 0.6896, 0.3406, 0.5631], ["O", 0.0233, 0.1188, 0.807], ["O", 0.9598, 0.1417, 0.02], ["Ti", 0.8078, 0.2769, 0.4885], ["Si", 0.1967, 0.5979, 0.7463], ["Ti", 0.5909, 0.3429, 0.6746], ["O", 0.1501, 0.9811, 0.6556], ["Si", 0.7569, 0.6419, 0.2385], ["Ti", 0.8973, 0.0251, 0.1027], ["O", 0.3485, 0.8007, 0.6271], ["Ti", 0.0846, 0.2814, 0.4981], ["Ti", 0.1263, 0.0043, 0.8236], ["O", 0.6569, 0.5628, 0.1921], ["O", 0.2834, 0.9338, 0.8149], ["O", 0.9441, 0.2693, 0.5576], ["O", 0.1342, 0.1441, 0.4564], ["Ti", 0.5264, 0.6523, 0.207], ["O", 0.2941, 0.5285, 0.6797], ["O", 0.4455, 0.3084, 0.6178], ["O", 0.0288, 0.7249, 0.4634], ["O", 0.2657, 0.7303, 0.3933], ["Ti", 0.6049, 0.0639, 0.1125], ["Ti", 0.5786, 0.8886, 0.7568], ["O", 0.8944, 0.7134, 0.6446], ["Ti", 0.3094, 0.9552, 0.6565], ["O", 0.6396, 0.0027, 0.8348], ["O", 0.999, 0.5213, 0.2532], ["O", 0.8139, 0.6017, 0.3555], ["Ti", 0.9215, 0.4964, 0.3859], ["Si", 0.804, 0.7219, 0.7472], ["O", 0.9644, 0.9914, 0.5007], ["Si", 0.9392, 0.1868, 0.8904], ["Ti", 0.6729, 0.4892, 0.8328], ["Ti", 0.4495, 0.1329, 0.3056], ["Ti", 0.8537, 0.0101, 0.399], ["O", 0.6914, 0.7922, 0.7119], ["Ti", 0.1087, 0.4015, 0.2187], ["O", 0.4672, 0.8026, 0.2221], ["O", 0.7436, 0.9054, 0.412], ["Ti", 0.0766, 0.4134, 0.9248], ["Ti", 0.3619, 0.8141, 0.4788], ["Ti", 0.4708, 0.1298, 0.6053], ["Ti", 0.1187, 0.9996, 0.4927], ["O", 0.8124, 0.1548, 0.854], ["O", 0.0884, 0.7219, 0.2066], ["O", 0.7494, 0.0396, 0.0797], ["O", 0.9325, 0.8929, 0.0385], ["O", 0.8348, 0.3721, 0.375], ["O", 0.1818, 0.3062, 0.9328], ["O", 0.4893, 0.1169, 0.4547], ["O", 0.5692, 0.4894, 0.7233], ["O", 0.3576, 0.025, 0.2411], ["O", 0.4569, 0.5685, 0.3059], ["O", 0.0574, 0.8776, 0.8598], ["O", 0.8557, 0.6648, 0.1482], ["O", 0.2899, 0.9508, 0.4927], ["O", 0.3874, 0.2711, 0.3132], ["Ti", 0.322, 0.4069, 0.5913], ["O", 0.9659, 0.531, 0.5309], ["O", 0.2551, 0.6869, 0.8323], ["O", 0.7801, 0.1394, 0.433], ["O", 0.0667, 0.4802, 0.0662], ["O", 0.7753, 0.5948, 0.7897], ["O", 0.6716, 0.7511, 0.2579], ["O", 0.3432, 0.4474, 0.4494], ["O", 0.312, 0.8384, 0.0348], ["O", 0.4883, 0.4037, 0.15], ["O", 0.6264, 0.5076, 0.9757], ["O", 0.4489, 0.3905, 0.9531], ["O", 0.5054, 0.9687, 0.0515], ["O", 0.2497, 0.4526, 0.2294], ["O", 0.5872, 0.0047, 0.2622], ["Ti", 0.1912, 0.1948, 0.035], ["Ti", 0.6631, 0.1554, 0.8448], ["O", 0.5119, 0.8314, 0.4434], ["O", 0.9081, 0.0226, 0.2547], ["O", 0.4904, 0.9744, 0.6572], ["O", 0.0131, 0.6931, 0.9814], ["Ti", 0.1238, 0.7668, 0.3504], ["O", 0.3312, 0.1133, 0.6503], ["Ti", 0.6137, 0.8726, 0.3404], ["Ti", 0.4708, 0.2707, 0.0533], ["Ti", 0.0036, 0.6302, 0.123], ["Si", 0.5052, 0.4862, 0.0363], ["O", 0.6831, 0.3346, 0.8101], ["O", 0.3416, 0.1987, 0.0612], ["O", 0.1895, 0.335, 0.5942], ["O", 0.8573, 0.79, 0.853], ["Si", 0.9991, 0.6562, 0.5782], ["O", 0.4595, 0.6092, 0.0715], ["O", 0.1099, 0.6562, 0.658], ["Ti", 0.3345, 0.8056, 0.887], ["Ti", 0.3972, 0.9102, 0.1417], ["O", 0.0699, 0.3685, 0.3724]]}, "structure_after_r2scan": {"lattice_angstrom": [[12.042, 0.182, 0.043], [0.182, 11.833, -0.107], [0.043, -0.107, 11.629]], "sites_fractional": [["Si", 0.9607, 0.8102, 0.9315], ["O", 0.1233, 0.9129, 0.3562], ["O", 0.5853, 0.1804, 0.9769], ["Ti", 0.3786, 0.4328, 0.3003], ["O", 0.5897, 0.1779, 0.705], ["O", 0.124, 0.2595, 0.1532], ["O", 0.5382, 0.1915, 0.1834], ["O", 0.9532, 0.3228, 0.884], ["O", 0.1684, 0.0582, 0.964], ["O", 0.4817, 0.8081, 0.8475], ["O", 0.118, 0.5101, 0.818], ["O", 0.6887, 0.3479, 0.5627], ["O", 0.0248, 0.1181, 0.8016], ["O", 0.9505, 0.1432, 0.0179], ["Ti", 0.8117, 0.2828, 0.4913], ["Si", 0.1945, 0.5994, 0.7507], ["Ti", 0.5908, 0.3446, 0.6765], ["O", 0.1535, 0.977, 0.6519], ["Si", 0.7551, 0.6423, 0.2385], ["Ti", 0.896, 0.0282, 0.1042], ["O", 0.3551, 0.7969, 0.6249], ["Ti", 0.0853, 0.2829, 0.5022], ["Ti", 0.1233, 0.9992, 0.821], ["O", 0.655, 0.5621, 0.2005], ["O", 0.2812, 0.931, 0.8139], ["O", 0.9455, 0.2752, 0.5626], ["O", 0.1344, 0.1433, 0.4571], ["Ti", 0.5241, 0.6536, 0.2127], ["O", 0.2949, 0.5289, 0.6849], ["O", 0.4445, 0.3091, 0.6232], ["O", 0.0313, 0.7268, 0.4627], ["O", 0.2667, 0.7258, 0.3895], ["Ti", 0.6045, 0.0622, 0.1115], ["Ti", 0.576, 0.8855, 0.7579], ["O", 0.8955, 0.7159, 0.6457], ["Ti", 0.3144, 0.9542, 0.6531], ["O", 0.6415, 0.9984, 0.835], ["O", 0.9987, 0.5193, 0.2532], ["O", 0.8134, 0.6067, 0.3585], ["Ti", 0.9205, 0.499, 0.3867], ["Si", 0.8028, 0.7219, 0.7479], ["O", 0.9662, 0.9935, 0.5049], ["Si", 0.9365, 0.1864, 0.8851], ["Ti", 0.6776, 0.4899, 0.8344], ["Ti", 0.4469, 0.1359, 0.3056], ["Ti", 0.8541, 0.0119, 0.4043], ["O", 0.6888, 0.7884, 0.7085], ["Ti", 0.1115, 0.4002, 0.2182], ["O", 0.4642, 0.8052, 0.2293], ["O", 0.7452, 0.9094, 0.4153], ["Ti", 0.075, 0.4076, 0.9182], ["Ti", 0.3672, 0.8067, 0.4733], ["Ti", 0.4659, 0.1333, 0.6101], ["Ti", 0.1174, 0.9983, 0.4914], ["O", 0.8144, 0.1518, 0.8425], ["O", 0.086, 0.7161, 0.202], ["O", 0.7492, 0.0389, 0.0812], ["O", 0.9349, 0.893, 0.042], ["O", 0.8394, 0.3728, 0.3733], ["O", 0.1811, 0.299, 0.9216], ["O", 0.4861, 0.1179, 0.4575], ["O", 0.5707, 0.4929, 0.7285], ["O", 0.3551, 0.0326, 0.2391], ["O", 0.454, 0.5716, 0.312], ["O", 0.0513, 0.8749, 0.8535], ["O", 0.8519, 0.6572, 0.1435], ["O", 0.2973, 0.9461, 0.4881], ["O", 0.3833, 0.2755, 0.3125], ["Ti", 0.319, 0.4053, 0.5943], ["O", 0.972, 0.5324, 0.5321], ["O", 0.2513, 0.6876, 0.8393], ["O", 0.7813, 0.1443, 0.4385], ["O", 0.066, 0.4761, 0.0627], ["O", 0.7782, 0.5946, 0.7902], ["O", 0.6722, 0.7561, 0.2547], ["O", 0.3361, 0.4516, 0.4518], ["O", 0.3131, 0.8429, 0.0378], ["O", 0.4873, 0.4049, 0.1516], ["O", 0.6262, 0.505, 0.9794], ["O", 0.4485, 0.3923, 0.9509], ["O", 0.5092, 0.9652, 0.0495], ["O", 0.248, 0.4563, 0.2266], ["O", 0.5829, 0.0063, 0.2641], ["Ti", 0.198, 0.1918, 0.0295], ["Ti", 0.6661, 0.15, 0.8411], ["O", 0.5183, 0.8286, 0.4486], ["O", 0.9099, 0.0272, 0.2593], ["O", 0.487, 0.9751, 0.6611], ["O", 0.0094, 0.6898, 0.9743], ["Ti", 0.1265, 0.7631, 0.3471], ["O", 0.3274, 0.1142, 0.6527], ["Ti", 0.6164, 0.8764, 0.3458], ["Ti", 0.4713, 0.2705, 0.0504], ["Ti", 0.0009, 0.6261, 0.1176], ["Si", 0.5043, 0.4864, 0.0367], ["O", 0.6856, 0.3349, 0.809], ["O", 0.3475, 0.1943, 0.0507], ["O", 0.1891, 0.3351, 0.5996], ["O", 0.8503, 0.7942, 0.856], ["Si", 0.0021, 0.6589, 0.5791], ["O", 0.4585, 0.6114, 0.0742], ["O", 0.1111, 0.6605, 0.6603], ["Ti", 0.3348, 0.805, 0.8878], ["Ti", 0.4006, 0.9137, 0.1427], ["O", 0.0749, 0.3658, 0.3724]]}, "run_times": ["r²SCAN and HSE06 on the channel in our DFT code, 2 runs (3 to 12 atoms): 8 to 30 s each on 16 vCPUs (AMD EPYC, Intel Xeon).", "melt and quench of the film with PET-MAD, 16 runs (132 atoms): 990 to 1,675 s each on 4 vCPUs (AMD EPYC, Intel Xeon).", "relaxation of the sheet on the film with PET-MAD and D3, 16 runs (168 atoms): 290 to 605 s each on 4 vCPUs (AMD EPYC, Intel Xeon).", "r²SCAN+rVV10 relaxation of the stack in our DFT code, 16 runs (168 atoms): 79 to 251 s each on 16 vCPUs (AMD EPYC, Intel Xeon).", "melt, quench and vibrations of the glass with PET-MAD, on its energy's gradient, 6 runs (105 atoms): 3,309 to 5,382 s each on 4 vCPUs (AMD EPYC, Intel Xeon).", "r²SCAN relaxation of the glass in our DFT code, 6 runs (105 atoms): 160 to 700 s each on 16 vCPUs (AMD EPYC).", "levels of the glass in our DFT code, once with HSE06 and twice with dielectric-dependent PBE0, 6 runs (105 atoms): 289 to 649 s each on 16 vCPUs (AMD EPYC, Intel Xeon)."]}